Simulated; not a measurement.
{"formula": "ZnInAsSe", "space_group": "R3m", "property": "lattice thermal conductivity", "of": {"temperature_K": 600}, "method": {"name": "the phonons' Boltzmann equation with three-phonon, four-phonon and isotope scattering, and wave-like tunnelling between branches, on forces from r²SCAN+rVV10", "program": "The DFT code, phono3py 4.13 and FourPhonon 1.3, with our own scripts for the force constants", "known_error": "In our test of r²SCAN near 300 K on 44 crystals that are bonded in three dimensions, it lay typically 13% above single crystals' measured values and 50% above polycrystals', and one in ten was off by a factor of 2."}, "notes": ["The crystal is taken as perfectly ordered, and any mixing of its elements on one kind of site, as in a solid solution, would usually lower the conductivity, and greatly if their masses differ widely.", "The conductivity is a mean over directions, for the perfect lattice as it is at 0 K, whether or not that survives to this temperature.", "The force constants were fitted to the forces in 150 randomly displaced supercells, with Born charges found by perturbation theory with r²SCAN.", "The strongest bonds set the cubic forces' share, which says little of a loosely held atom.", "The carriers' medians are weighted by the heat that each mode carries, and that of the free path needn't be the product of the other two. These medians follow whichever modes still carry the heat, so more scattering can raise them.", "Branches are counted from the lowest at each wavevector.", "The phonons' mesh has 3,249 wavevectors, and a listed mode's share of the heat is that of all its equivalent wavevectors together. The modes nearest Γ also stand for the longer waves that the mesh misses, so their shares, and those of the lowest frequencies, depend on the mesh. The four-phonon rates are sampled at random, so the lifetime and share of a mode that is scattered mostly that way can be far off.", "Tunnelling between branches is in the conductivity, and is left out of the shares of the heat and of the medians.", "The grains' walls are taken to scatter every phonon. The values by axis within one grain have the bulk crystal's tunnelling.", "Wavevectors q are in the reciprocal axes of the conventional cell."], "caution": "The crystal's structure or ground state is in some doubt; see the notes after the results.", "structure": {"cell": {"a": 4.174, "c": 20.265}, "sites": [["Zn", "3a", 0, 0, 0], ["In", "3a", 0, 0, 0.4972], ["As", "3a", 0, 0, 0.1194], ["Se", "3a", 0, 0, 0.6281]], "relaxed_in": "r²SCAN+rVV10", "starting_structure": "a calculated one from the Alexandria database"}, "values": {"conductivity_W_per_m_K": 4.3, "conductivity_by_axis_W_per_m_K": {"a": 4.2, "b": 4.2, "c": 4.5}, "isotopically_pure_conductivity_W_per_m_K": 4.3, "conductivity_in_100_nm_grains_W_per_m_K": 2.7, "conductivity_by_axis_within_one_100_nm_grain_W_per_m_K": {"a": 2.8, "b": 2.8, "c": 2.4}, "frequency_below_which_heat_is_carried_in_100_nm_grains_cm-1": {"50%": 49, "90%": 105}, "percent_of_heat_by_the_lowest_three_branches_in_100_nm_grains": 69, "lattice_thermal_diffusivity_mm2_per_s": 2.7, "isochoric_heat_capacity_MJ_per_m3_K": 1.6, "heat_carriers": {"median_free_path_nm": 47, "median_speed_km_per_s": 2.1, "median_lifetime_ps": 21, "percent_of_heat_capacity_that_carries_half_the_heat": 1.2}, "frequency_below_which_heat_is_carried_cm-1": {"50%": 38, "90%": 78}, "percent_of_heat_by_frequency_cm-1": {"0 to 20": 14, "20 to 40": 39, "40 to 60": 26, "60 to 80": 11, "80 to 100": 3, "100 to 120": 1, "120 to 140": 2, "over 140": 3}, "percent_of_heat_by_branch": {"1": 31, "2": 28, "3": 20, "4": 6, "5": 12, "6": 2, "7 to 12": 1}, "modes_that_carry_the_most_heat": [{"branch": 3, "at": "q = (0, 0, 1/3)", "equivalent_wavevectors": 2, "frequency_cm-1": 25, "speed_km_per_s": 4.6, "lifetime_ps": 150, "percent_of_heat": 4.0}, {"branch": 3, "at": "q = (1/19, 0, 1/3)", "equivalent_wavevectors": 6, "frequency_cm-1": 30, "speed_km_per_s": 4.0, "lifetime_ps": 81, "percent_of_heat": 3.9}, {"branch": 3, "at": "q = (1/19, 0, 0)", "equivalent_wavevectors": 6, "frequency_cm-1": 21, "speed_km_per_s": 4.4, "lifetime_ps": 52, "percent_of_heat": 3.0}, {"branch": 1, "at": "q = (1/19, 0, 0)", "equivalent_wavevectors": 6, "frequency_cm-1": 10, "speed_km_per_s": 2.2, "lifetime_ps": 200, "percent_of_heat": 2.9}, {"branch": 2, "at": "q = (1/19, 0, 0)", "equivalent_wavevectors": 6, "frequency_cm-1": 11, "speed_km_per_s": 2.3, "lifetime_ps": 160, "percent_of_heat": 2.5}, {"branch": 3, "at": "q = (0, 1/19, 1/3)", "equivalent_wavevectors": 6, "frequency_cm-1": 31, "speed_km_per_s": 4.2, "lifetime_ps": 35, "percent_of_heat": 1.8}, {"branch": 2, "at": "q = (1/19, 1/19, 1/3)", "equivalent_wavevectors": 12, "frequency_cm-1": 23, "speed_km_per_s": 2.4, "lifetime_ps": 63, "percent_of_heat": 1.7}, {"branch": 1, "at": "q = (1/19, 0, 1/3)", "equivalent_wavevectors": 6, "frequency_cm-1": 17, "speed_km_per_s": 2.3, "lifetime_ps": 92, "percent_of_heat": 1.4}], "heat_capacity_weighted_anharmonic_linewidth_percent_of_frequency": 3.9, "that_linewidth_without_four_phonon_scattering_percent": 2.5, "cubic_forces_at_classical_thermal_displacements_percent_of_harmonic": 28, "four_phonon_percent_of_heat_carrying_phonons_scattering": 27, "tunnelling_percent_of_conductivity": 3}, "ground_state": {"method": "r²SCAN+rVV10", "program": "dft", "energy_above_hull_meV_per_atom": 49, "magnetic_order": "none"}, "notes_on_the_results": {"notes": ["The conductivity would be 40% higher without four-phonon scattering, and 1% lower in the relaxation-time approximation.", "Our own correction for the longest sound waves, which phono3py's mesh samples poorly, gives 11% of the conductivity.", "Tunnelling isn't calculated again for the mean values without four-phonon scattering, with one isotope of each element and in grains, but is held at 0.11 W/(m K).", "By the fitted force constants, the lowest optical mode at Γ is 46 cm⁻¹, moving the atoms mostly perpendicular to c, with 30% of its kinetic energy on Zn, 28% on In, 27% on Se and 15% on As; and the lowest mode of the waves that double the cell, at q = (0, 0, 3/2), is 34 cm⁻¹, moving the atoms mostly perpendicular to c, with 53% of its kinetic energy on In and 33% on As. Under 40 cm⁻¹ the fit can be off by tens of cm⁻¹, and can hide a weak instability.", "A separate calculation of its harmonic spectrum, by frozen waves, found no imaginary mode at its own wavevectors.", "The remaining notes are on the crystal's structure and ground state.", "At its size, the gap in r²SCAN+rVV10 is typically 20 to 40% too narrow, by our tests, and can be under half the real one."]}, "run_times": {"this_property": ["Drawing of randomly displaced supercells: 1 s on 4 vCPUs (Intel Xeon).", "r²SCAN+rVV10 single point, 139 runs: from 10 s (16 atoms, 2×2×2 k-mesh) to 1.9 min (32 atoms, 12 k-points) on 4 vCPUs, summing to 62 min.", "r²SCAN+rVV10 single point, 15 runs: from 7 s (32 atoms, 2×2×2 k-mesh) to 21 s (32 atoms, 24 k-points) on 16 vCPUs, summing to 2.4 min.", "r²SCAN DFPT permittivity and Born charges with their ground state (4 atoms, 392 k-points, further k-points of its own for the field's response): 55 s on 16 vCPUs (AMD EPYC).", "phono3py and FourPhonon, phonon Boltzmann transport with three-phonon scattering and randomly sampled four-phonon processes, after a fit of force constants to given forces (4 atoms, 3,249 three-phonon q-points): 2.0 min on 16 vCPUs (Intel Xeon).", "Together these used 5.5 vCPU-hours."]}}